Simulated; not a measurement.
{"formula": "MoPd3Pt4", "space_group": "I4/mmm", "property": "electric field gradients and quadrupole couplings", "method": {"name": "r²SCAN", "program": "our DFT code", "known_error": "These runs use our DFT code's usual PAW data, as the ground state did."}, "notes": ["The gradients are for atoms at rest. Vzz is the tensor's principal value of largest size. A coupling is the size of eQVzz/h, for the isotope's tabulated quadrupole moment Q (Stone, IAEA, INDC(NDS)-0833, 2021). A site's number counts its element's sites in the structure's order.", "Spin–orbit coupling is left out, which can move the gradients at and beside Pt. In our tests it moved some heavy elements' by next to nothing, and Bi's in Bi₂Se₃ by over half.", "We haven't compared a gradient at Pt with measurement, so the known error doesn't cover it.", "The gradients are those of the magnetic state, whose order, uneven filling of the orbitals or slight distortion can give a site a gradient or an asymmetry that the structure's symmetry forbids. Where it makes a site's atoms differ, the largest is given. An NQR line leaves out the hyperfine field of that order, which would split it."], "caution": "Some of these results are doubtful; see the notes after them.", "values": {"sites": {"Mo": {"Vzz_1e21_V_per_m2": -1.4, "asymmetry": 0.0, "isotope": "95Mo", "quadrupole_coupling_size_MHz": 0.743, "highest_NQR_line_MHz": 0.223}, "Pd1": {"Vzz_1e21_V_per_m2": -6.24, "asymmetry": 0.0, "isotope": "105Pd", "quadrupole_coupling_size_MHz": 99.7, "highest_NQR_line_MHz": 29.9}, "Pd2": {"Vzz_1e21_V_per_m2": 0.21, "asymmetry": 0.0, "isotope": "105Pd", "quadrupole_coupling_size_MHz": 3.35, "highest_NQR_line_MHz": 1.0}, "Pt": {"Vzz_1e21_V_per_m2": -6.37, "asymmetry": 0.18, "Vzz_axis": "at right angles to c"}}}, "structure": {"cell": {"a": 3.923, "c": 15.712}, "sites": [["Mo", "2a", 0, 0, 0], ["Pd", "2b", 0, 0, 0.5], ["Pd", "4e", 0, 0, 0.2516], ["Pt", "8g", 0, 0.5, 0.1205]], "relaxed_in": "r²SCAN", "starting_structure": "a calculated one from the Alexandria database"}, "ground_state": {"method": "r²SCAN", "program": "our DFT code", "energy_above_hull_meV_per_atom": 21, "magnetic_order": "ferromagnetic", "kind_of_order_is_decided_in_this_method": false}, "notes_on_the_results": {"notes": ["By Löwdin's projections in our DFT code, Pt's d orbitals hold 8.93 electrons, and dxy + dx²−y² − (dxz + dyz)/2 − dz² is −0.04, with z along the axis of Vzz. These counts move charge from anions to cations, so they compare only between sites with like neighbours, and to about 0.03 electron. A positive imbalance makes Vzz more positive, but uneven p orbitals, which aren't counted, often outweigh it.", "The gradient at Pd1, Pd2 and Pt is what is left of large parts that cancel. In our repeats of gradients over 0.3 × 10²¹ V/m² that passed our other checks, our DFT code's and VASP's sizes differed by over a quarter at 3 of 36 sites of Pd.", "At Mo, Pd1 and Pd2, a coarser mesh of k-points may change the gradient by up to a quarter, or by 0.04 × 10²¹ V/m² where it is small.", "The remaining notes are on the crystal's structure and ground state.", "The magnetic order is undecided, since the lowest states are too close to rank with confidence. DFT often gives a metal weak moments that the real one lacks, so this one's may not be real.", "Spin–orbit coupling takes the ground state's largest spin moment from 0.29 to 0.20 μB."]}, "run_times": {"this_property": ["Our DFT code, r²SCAN single point with electric field gradients (8 atoms, 3,087 k-points, spin-polarised): 62 s on 16 vCPUs (Intel Xeon).", "Our DFT code, r²SCAN single point with electric field gradients on a coarser k-mesh as a check (8 atoms, 1,600 k-points, spin-polarised): 2.2 min on 4 vCPUs (Intel Xeon).", "Our DFT code, r²SCAN single point (8 atoms, 800 k-points, spin-polarised): 80 s on 4 vCPUs (AMD EPYC).", "Together these used 31 vCPU-minutes."]}}